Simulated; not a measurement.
{"formula": "PdCu3Au4", "space_group": "P4/mmm", "property": "relaxed structure and formation energy", "method": {"name": "r²SCAN", "program": "our DFT code", "known_error": "On alloys and other crystals with few anions or none in our tests, it missed measured formation enthalpies by 0.05 eV per atom and volumes by 1.5% on average. Its competing phases and elements may have used any of our builds. Put on one zero, their energies agreed within 0.13 meV per atom in nine of ten, but about one magnetic run in fifty ended in another state."}, "notes": ["A learned potential took the relaxation's first steps, and DFT finished it. No distortion of lower symmetry was looked for, except any that an order of spins or orbitals brings, so the crystal may be unstable against one.", "The values with spin–orbit coupling rest on a further run, with no atom moved. All the others leave it out. In our tests on six compounds, our DFT code and VASP differed by 0.01 eV per atom on average in the coupling's effect on the formation energy.", "The hull is built from a list of measured and predicted phases of these elements, in the same method. Most of those were relaxed by a learned potential and then loosely by DFT, which in a few left the potential's cell as it was.", "In our tests the cohesive energies of 22 transition metals missed by 0.4 eV per atom on average, and a compound carries its elements' errors in proportion.", "The states at the Fermi level are averaged over about 0.1 eV.", "A label such as Cu1 counts that element's sites, in the structure's order.", "The formation energy is relative to fcc Pd (ferromagnetic in r²SCAN, unlike the real metal; the moments lower that metal by about 10 meV per Pd atom), fcc Cu and fcc Au.", "Our list of phases has no other structure of this formula, so none was compared.", "The relaxed crystal is itself among the listed phases, one from the Materials Project."], "values": {"formation_energy_eV_per_atom": -0.08, "energy_above_hull_meV_per_atom": 10, "cohesive_energy_eV_per_atom": 3.76, "band_gap_eV": 0.0, "states_at_fermi_level_per_eV_per_atom": 0.3, "unenhanced_sommerfeld_coefficient_mJ_per_K2_per_mol_of_atoms": 0.7, "density_g_per_cm3": 15.08, "volume_Å3_per_atom": 14.93, "magnetic_order": "none", "formation_energy_with_spin_orbit_eV_per_atom": -0.091, "band_gap_with_spin_orbit_eV": 0.0, "states_at_fermi_level_with_spin_orbit_per_eV_per_atom": 0.31, "dimensions_of_bonding": 3, "is_polar": false, "nearest_neighbours_Å": {"Cu–Au": 2.66, "Pd–Au": 2.82}, "neighbours": {"Pd": "8 Au at 2.82 Å and 4 Pd at 2.90 Å [cuboctahedron]", "Cu1": "8 Au at 2.68 Å and 4 Cu at 2.90 Å [cuboctahedron]", "Cu2": "8 Au (4 at 2.66 and 4 at 2.68 Å) and 4 Cu at 2.90 Å [cuboctahedron]", "Au1": "4 Cu at 2.66 Å, 4 Pd at 2.82 Å and 4 Au at 2.90 Å [cuboctahedron]", "Au2": "8 Cu at 2.68 Å and 4 Au at 2.90 Å [cuboctahedron]"}, "shortest_distances_of_other_pairs_Å": {"Pd–Cu": 3.63}, "lowest_mixture_of_other_formulas": [{"formula": "PdCu3Au2", "space_group": "P4/nmm", "share_of_atoms": 0.536, "formation_energy_eV_per_atom": -0.115, "structure_is_from": "our own calculations"}, {"formula": "CuAu2", "space_group": "I4/mmm", "share_of_atoms": 0.321, "formation_energy_eV_per_atom": -0.046, "structure_is_from": "Alexandria"}, {"formula": "PdAu3", "space_group": "I4/mmm", "share_of_atoms": 0.143, "formation_energy_eV_per_atom": -0.092, "structure_is_from": "the Materials Project"}], "energy_above_that_mixture_meV_per_atom": 10}, "structure": {"cell": {"a": 2.904, "c": 14.163}, "sites": [["Pd", "1a", 0, 0, 0], ["Cu", "1b", 0, 0, 0.5], ["Cu", "2g", 0, 0, 0.256], ["Au", "2h", 0.5, 0.5, 0.1365], ["Au", "2h", 0.5, 0.5, 0.3781]], "relaxed_in": "r²SCAN", "before_relaxation": {"source": "a calculated one from the Materials Project", "space_group": "P4/mmm", "cell": {"a": 2.898, "c": 14.247}, "sites": [["Pd", "1a", 0, 0, 0], ["Cu", "1b", 0, 0, 0.5], ["Cu", "2g", 0, 0, 0.2561], ["Au", "2h", 0.5, 0.5, 0.1366], ["Au", "2h", 0.5, 0.5, 0.3781]]}}, "notes_on_the_results": {"notes": ["No lower state came from starting with parallel or opposed spins."]}, "run_times": {"relaxation_and_ground_state": ["The learned potential PET-MAD, first guess at the structure, which DFT may not use (8 atoms): 11 s on 4 vCPUs (Intel Xeon).", "Our DFT code, r²SCAN single point, 8 runs: from 10 s (8 atoms, 72 k-points, spin-polarised) to 39 s (16 atoms, 144 k-points, spin-polarised, light settings) on 4 vCPUs, summing to 3.0 min.", "Our DFT code, r²SCAN single point (8 atoms, 288 k-points, spin-polarised, light settings): 3 s on one H100 GPU.", "Our DFT code, r²SCAN single point (8 atoms, 288 k-points, spin-polarised, light settings): 5 s on 16 vCPUs (AMD EPYC).", "Our DFT code, r²SCAN relaxation, 2 runs (8 atoms, 6 steps): 12 s (324 k-points) and 25 s (864 k-points) on 4 vCPUs.", "Our DFT code, r²SCAN single point with band energies (8 atoms, 392 k-points, bands at 198 k-points): 6 s on 16 vCPUs (AMD EPYC).", "Our DFT code, r²SCAN single point with density of states (8 atoms, 162 k-points, 1,296-point k-mesh for the density of states): 27 s on 4 vCPUs (Intel Xeon Platinum 8259CL).", "Our DFT code, r²SCAN+SOC single point with density of states (8 atoms, 162 k-points, 1,296-point k-mesh for the density of states): 21 s on 16 vCPUs (AMD EPYC).", "Together these used 25 vCPU-minutes and 3 s of an H100."]}}